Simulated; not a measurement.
{"formula": "Rh2CuSn", "space_group": "Fm-3m", "property": "orbital make-up of the electronic states", "method": {"name": "r²SCAN, with Löwdin's projections of the states", "program": "our DFT code", "known_error": "In our tests on 61 crystals, our DFT code and VASP agreed within 0.05 eV on a centre and 1 point on a share nine times in ten, but another choice of orbitals often changes a share by 10 to 60% of itself, and typically moves a centre by 0.1 eV, or by 0.3 for an early metal's d and 0.7 for a metal's p."}, "notes": ["Our DFT code projects the states on free atoms' orbitals, made orthogonal by Löwdin's method, and our own script averages over energy, so counts and shares are approximate.", "A shell's centre is the mean energy of the middle 80% of its filled states, over all its element's atoms, and its marks are the means around their 10% and 90% points. Its count includes its share of the bonds, so a formally empty shell has one too.", "Energies are from the Fermi level, and states are counted down to −12 eV, or −17 for Sn 5s and Sn 5p. A shell may have gaps between its marks, so its centre is a mean and needn't be a level. Weight in a distant band can pull a mark far out, and the centre too.", "Densities of states are of both spins, and are converged to about 5%, except beside narrow peaks and in dips. Those at the Fermi level are averaged over about 0.1 eV, so beside a steep edge they take in its tail.", "The rest of the states lies in shells that aren't named, such as most elements' outer s, or in no orbital, as between the atoms. Most metals' empty p shells aren't projected on, so their neighbours' counts and shares take in part of that weight.", "These states are calculated without spin–orbit coupling, which would split Sn 5p."], "structure": {"cell": {"a": 6.154}, "sites": [["Rh", "8c", 0.25, 0.25, 0.25], ["Cu", "4a", 0, 0, 0], ["Sn", "4b", 0.5, 0.5, 0.5]], "relaxed_in": "r²SCAN", "starting_structure": "a measured one from the Crystallography Open Database"}, "values": {"filled_shells": {"Rh 4d": {"electrons_per_atom": 8.5, "centre_eV": -2.4, "lower_mark_eV": -4.7, "upper_mark_eV": -0.6}, "Cu 3d": {"electrons_per_atom": 9.7, "centre_eV": -2.32, "lower_mark_eV": -3.8, "upper_mark_eV": -1.0}, "Sn 5s": {"electrons_per_atom": 1.3, "centre_eV": -8.51, "lower_mark_eV": -9.7, "upper_mark_eV": -3.8}, "Sn 5p": {"electrons_per_atom": 2.6, "centre_eV": -4.23, "lower_mark_eV": -6.0, "upper_mark_eV": -1.7}}, "states_at_the_fermi_level_per_eV_per_atom": 0.39, "mean_states_per_eV_per_atom_in_ranges_from_the_fermi_level": {"−1.5 to 0 eV": 1.2, "−0.3 to 0 eV": 0.49, "0 to 0.3 eV": 0.25, "0 to 1.5 eV": 0.36}, "shares_at_the_fermi_level_percent": {"Rh 4d": 76, "Cu 3d": 10, "Sn 5p": 7, "Sn 5s": 1, "the rest": 6}, "states_at_the_fermi_level_per_eV_per_atom_of_its_element": {"Rh 4d": 0.6, "Cu 3d": 0.15, "Sn 5s": 0.02, "Sn 5p": 0.11}}, "ground_state": {"method": "r²SCAN", "program": "our DFT code", "energy_above_hull_meV_per_atom": 0, "magnetic_order": "none"}, "notes_on_the_results": {"notes": ["Within 1.5 eV of the Fermi level the density of states, per eV and atom and averaged over about 0.1 eV, is highest (2.87) at the lower end of that range. Within 1.5 eV of the Fermi level it is lowest (0.17) at +0.30 eV."]}, "run_times": {"this_property": ["Our DFT code, r²SCAN single point with density of states (4 atoms, 10×10×10 k-mesh, 19×19×19 k-mesh for the density of states): 14 s on 4 vCPUs (Intel Xeon)."]}}